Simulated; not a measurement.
{"formula": "Bi2InS4Cl", "space_group": "C2/m", "property": "dielectric response", "method": {"name": "r²SCAN perturbation theory for the field, and r²SCAN+rVV10 finite displacements for the vibrations, at 0 K", "program": "dft", "known_error": "In our tests of r²SCAN on salts of Pb or Bi, without spin–orbit coupling, the static permittivity was typically 17% from the measured one and up to 68% (12 crystals), and no electronic permittivity under 10 was compared with a measurement."}, "notes": ["The indices and the reflectance, at normal incidence, hold well below the gap and above the vibrations, and the polarisability is by Clausius and Mossotti's relation. A single permittivity is a mean over directions, and the single index and the reflectance follow from the mean electronic permittivity. The principal indices are listed lowest first, and the birefringence is their spread.", "Tensors have x along a and y in the plane of a and b, and a Born tensor is that of the atom at its site's listed position, with a row for each direction of the field. An element's sites are numbered in the structure's order.", "The listed frequencies are harmonic, at Γ and transverse, with each degenerate set given once. Stability away from Γ wasn't calculated.", "The remaining notes are on the crystal's structure and ground state.", "Without spin–orbit coupling, the gap in r²SCAN+rVV10 of a compound of Pb, Bi or Po can be far wider than the real one, as it is in PbTe and Bi₂Te₃.", "With spin–orbit coupling a gap in r²SCAN+rVV10 is usually too narrow, so it needn't be nearer the real one than the gap without."], "values": {"static_permittivity": 39.3, "electronic_permittivity": 9.07, "ionic_permittivity": 30.2, "refractive_index": 3.01, "principal_refractive_indices": [2.885, 2.996, 3.149], "birefringence": 0.264, "reflectance_below_the_gap": 0.251, "electronic_polarisability_Å3_per_formula_unit": 32.3, "static_permittivity_tensor": [[28.0, 0, 1.2], [0, 47.9, 0], [1.2, 0, 41.9]], "electronic_permittivity_tensor": [[8.34, 0, -0.09], [0, 9.91, 0], [-0.09, 0, 8.96]], "born_charges_e": [{"site": "Bi", "mean": 4.88, "tensor": [[3.75, 0, -0.26], [0, 5.75, 0], [-0.01, 0, 5.14]]}, {"site": "In", "mean": 4.04, "tensor": [[4.9, 0, 1.08], [0, 4.44, 0], [1.01, 0, 2.77]]}, {"site": "S1", "mean": -2.61, "tensor": [[-2.04, 0, 0], [0, -3.39, 0], [0.09, 0, -2.41]]}, {"site": "S2", "mean": -3.0, "tensor": [[-2.95, 0, 0.28], [0, -3.33, 0], [0.05, 0, -2.73]]}, {"site": "Cl", "mean": -2.56, "tensor": [[-2.41, 0, -1.13], [0, -2.5, 0], [-1.26, 0, -2.78]]}], "infrared_active_frequencies_cm-1": [59, 70, 100, 101, 118, 139, 169, 188, 237, 243, 273, 287], "permittivity_that_each_adds": [6.69, 2.84, 2.85, 6.13, 5.24, 0.02, 3.67, 1.78, 0.8, 0.04, 0.16, 0.01], "other_optical_frequencies_cm-1": [38, 59, 84, 212, 233, 235, 251, 275, 300], "highest_polar_longitudinal_frequency_cm-1": 295}, "structure": {"cell": {"a": 12.382, "b": 3.908, "c": 8.47, "beta": 115.01}, "sites": [["Bi", "4i", 0.2035, 0, 0.7234], ["In", "2a", 0, 0, 0], ["S", "4i", 0.1623, 0, 0.3179], ["S", "4i", 0.3749, 0, 0.0549], ["Cl", "2d", 0, 0.5, 0.5]], "relaxed_in": "r²SCAN+rVV10", "starting_structure": "a calculated one from the Materials Project"}, "ground_state": {"method": "r²SCAN+rVV10", "program": "dft", "energy_above_hull_meV_per_atom": 0, "magnetic_order": "none"}, "notes_on_the_results": {"notes": ["Light that passes straight through the layers has indices of 2.916 and 3.149, which differ by 0.233.", "For a field straight across the layers the static permittivity is 34.7. Of the 30.2 that the ions add to the mean permittivity, 6.69 comes from the vibration at 59 cm⁻¹ (kinetic energy 45% In, 32% Bi and 21% S), 6.13 from that at 101 cm⁻¹ (81% Cl and 10% In) and 5.24 from that at 118 cm⁻¹ (76% Cl and 10% S). The polar vibrations' mean frequency, weighted by what each adds and taken over inverse squares, is 87 cm⁻¹.", "The lowest optical vibration's kinetic energy is 96% Bi, and the highest one's 99% S.", "The structure's symmetry forbids piezoelectricity."]}, "run_times": {"this_property": ["r²SCAN+rVV10 finite-difference Γ-point phonons with their ground state (8 atoms, 108 k-points): 50 s on 16 vCPUs (AMD EPYC).", "r²SCAN DFPT permittivity and Born charges with their ground state (8 atoms, 108 k-points, further k-points of its own for the field's response): 46 s on 16 vCPUs (AMD EPYC).", "Together these used 26 vCPU-minutes."]}}